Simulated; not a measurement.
{"step": "chain-C6* → CCCC* + C2*", "abbreviations": {"chain-C6": "a chain of bare carbon atoms, C6"}, "face": "CoAl(110)", "about": "Part of a survey of atoms and small clusters of C, B, Si and P, some with N or O, which a precursor or co-reactant might leave in the thermal atomic layer deposition of CoAl on itself. The slab was cut from the crystal at rev-vdW-DF2's lattice (a = 2.839 Å), and is 6.2 Å thick, with its lowest 50% of atoms held and Al and Co outermost. It's the face that NiAl and RhAl have lowest in rev-vdW-DF2, and its surface energy is 5% above that of CoAl's own lowest, (210), at the middle of the film's range of chemical potentials. In rev-vdW-DF2's tests of this slab with Cl, CO and an adatom, a finer k-mesh than the energies' moved an energy of adsorption by up to 0.02 eV (0.8%), a wider cell (where the site was the same) by 0.006 eV (0.3%), and more held layers by 0.04 eV (1.9%), where the percentages are of those energies' mean size. The clean slab has no moment in rev-vdW-DF2, but r²SCAN+rVV10 has a magnetic state that is 41 meV an atom lower, which isn't used.", "method": "Plane-wave PAW DFT in our DFT code. rev-vdW-DF2 made the structures and vibrations, from starts that learned potentials proposed, and r²SCAN+rVV10, optB88-vdW and RPBE are single points on those structures. optB88-vdW is close kin to rev-vdW-DF2, so their agreement shows little, and RPBE has no dispersion, so it binds large fragments too weakly. A star marks what is adsorbed. Each fragment is alone in its cell on a clean face, where a film that grows is crowded and rough. Energies are electronic, with no zero-point energy unless they say so. The slab is Al32Co32, with its lowest 32 atoms held, in a cell of 0.91 nm² by 22.5 Å, with a dipole correction. Its k-mesh is 2×2 shifted for structures and 3×3 shifted for energies, which are extrapolated from a Gaussian smearing of 0.2 eV. Each energy had a search for lower electronic states. rev-vdW-DF2's also tested for a magnet, and the other methods have spin only where it found one. Wavenumbers are with the slab held still, so by the reduced mass the stretch of a bond to one of its atoms is too low, by up to about half where that atom is much the lighter. Reactants and products are each at their lowest found, and apart, from runs that aren't among those timed here. Atoms count as bonded within 1.22 times the sum of their covalent radii plus 0.1 Å, and hollows of different stacking aren't told apart.", "search": "The learned potential PET-MAD began 18 scans and 40 guesses with the bonds half made, and refined the lowest, which it also tried at 24 other places. Another learned potential climbed from 32 copies of the lowest tops. DFT tried 3 of the lowest paths, and a lower one may exist. Moves between sites and conformers are taken to be faster than the step. One calculator jumped between all these structures, which is the likely cause of any warning on its trajectory's energy.", "known_errors": ["Against 15 barriers of small molecules on Ru, Rh, Ir and NiAl, derived from measurements (three are those of functionals that match molecular beams, one of them RPBE), the mean absolute error was 0.41 eV (46% of the mean size) in rev-vdW-DF2, 0.50 (55%) in r²SCAN+rVV10, 0.35 (39%) in optB88-vdW and 0.16 (18%) in RPBE. On average rev-vdW-DF2 put the 7 from the gas 0.56 eV (77%) too low, the 5 splittings on the surface 0.29 eV (31%) too low and the 3 recombinations 0.28 eV (22%) too high. In rev-vdW-DF2, 29 differences between them of over 0.2 eV (0.87 on average) were 58% off, and 86% had the right sign. So rev-vdW-DF2 missed our pass mark (0.2 eV and 25%, with differences under 50% off and 85% right in sign). RPBE met it. Trends between faces are barely tested. No measured case had a halogen, a precursor or a large ligand, or was on Mo or a silicide.", "No measured case had B, Si, P, a bare cluster or a C–C scission, and the error in an energy of formation grows with each atom.", "A random 162 steps were searched again on PET-MAD alone, about three times as hard and from another seed. In rev-vdW-DF2 its top was over 0.1 eV lower (about 14% of a typical barrier) in 24, and that much higher in 11. Only 10 of the lower ones were converged saddles that lead to the products, and those were at most 0.5 eV lower.", "As a test of the program alone, VASP made r²SCAN+rVV10 single points on the same structures for 1099 steps of smaller fragments without spin. Its barriers differed from our DFT code's by a mean 0.004 eV (0.6% of their mean size), and by at most 0.03."], "outcome": "The top is a saddle that was converged on DFT's forces, with a negative curvature along its mode. DFT relaxations from its two sides gave the structures before and after it. Those could stop at 0.05 eV/Å, so either may be a shelf and no true minimum.", "top_above_the_reactants_eV": {"rev-vdW-DF2": 1.34, "r²SCAN+rVV10": 1.18, "optB88-vdW": 1.48, "RPBE": 1.66, "range": "0.48 eV, 34% of their mean size (0.30 eV without RPBE)"}, "reaction_energy_eV": {"rev-vdW-DF2": 0.03, "r²SCAN+rVV10": -0.18, "optB88-vdW": 0.08, "RPBE": 0.31, "range": "0.49 eV, 327% of their mean size (0.26 eV without RPBE)", "signs": "differ"}, "rates": {"about": "By transition-state theory, at kT/h over the highest in free energy of the top and the two sides, with no tunnelling, diffusion or count of equivalent paths. Where two fragments meet, a constant is per site, and is to be multiplied by both coverages. The adsorbate's atoms vibrate harmonically on a rigid slab, with imaginary modes and those under 50 cm⁻¹ raised to that, which understates the entropy of what is loosely bound.", "°C": [200, 300, 400], "forward": {"rev-vdW-DF2_zero_point_change_to_the_top_eV": -0.02, "rev-vdW-DF2_prefactor_over_the_top_at_300_°C_per_s": "2.6e+11", "log10_rate_constant_per_s": {"rev-vdW-DF2": [-2.6, -0.2, 1.5], "r²SCAN+rVV10": [-0.9, 1.2, 2.7], "optB88-vdW": [-4.1, -1.4, 0.5], "RPBE": [-6.0, -3.0, -0.9], "range": [5.1, 4.2, 3.6], "range_without_RPBE": [3.2, 2.6, 2.2]}}, "backward": {"rev-vdW-DF2_zero_point_change_to_the_top_eV": -0.01, "rev-vdW-DF2_prefactor_over_the_top_at_300_°C_per_s": "5.1e+12", "log10_rate_constant_per_s": {"rev-vdW-DF2": [-1.1, 1.3, 3.0], "r²SCAN+rVV10": [-1.6, 0.9, 2.7], "optB88-vdW": [-2.1, 0.5, 2.4], "RPBE": [-1.5, 1.0, 2.8], "range": [1.0, 0.8, 0.6], "range_without_RPBE": [1.0, 0.8, 0.6]}}}, "in_rev-vdW-DF2": {"apart": {"chain-C6*": "C to 2 Al and 2 Co (×2); C to 1 Co (×2)", "C2*": "C to 1 Al and 2 Co (×2)", "CCCC*": "C to 1 Al and 2 Co (×2); C to 2 Al and 1 Co (×2)"}, "along_the_path": {"before": {"eV_against_the_top_on_the_structures_mesh": -0.43, "parting_C4–C5_Å": 1.44, "bonded": "C to 1 Al and 2 Co (×2); C to 1 Al and 1 Co; C to 2 Al and 1 Co (×3)"}, "top": {"eV_against_the_top_on_the_structures_mesh": 0.0, "parting_C4–C5_Å": 1.92, "bonded": "C to 1 Al and 2 Co (×2); C to 2 Al and 1 Co (×4)"}, "after": {"eV_against_the_top_on_the_structures_mesh": -0.07, "parting_C4–C5_Å": 2.28, "bonded": "C to 1 Al and 2 Co (×2); C to 2 Al and 1 Co (×4)"}}, "at_the_top": {"bonds_to_the_slab_Å": {"C1–Co(s)": [1.85, 2.0], "C1–Al(s)": [2.1], "C2–Co(s)": [2.19], "C2–Al(s)": [2.19, 2.55], "C3–Co(s)": [2.12], "C3–Al(s)": [2.27, 2.42], "C4–Co(s)": [1.89, 1.95], "C4–Al(s)": [2.19], "C5–Co(s)": [1.91], "C5–Al(s)": [2.11, 2.27], "C6–Co(s)": [1.84], "C6–Al(s)": [2.11, 2.17]}, "own_bonds_Å": {"C1–C2": 1.33, "C2–C3": 1.4, "C3–C4": 1.33, "C4–C5": 1.92, "C5–C6": 1.3}, "bader_charge_e": -3.31, "bader_charges_e": {"C1": -0.6, "C2": -0.43, "C3": -0.39, "C4": -0.47, "C5": -0.65, "C6": -0.76}, "work_function_eV": {"clean": 5.0, "with_it": 5.14}, "d_band_centre_of_the_bonded_atoms_when_clean_eV": -0.72, "largest_move_of_a_slab_atom_Å": 0.4, "wavenumbers_cm-1": "239i 219 283 312 332 387 390 422 445 457 485 512 519 551 891 1475 1532 1611", "structure_Å": "C1 0.00 0.00 1.17; C2 1.23 0.40 1.49; C3 2.60 0.13 1.46; C4 3.85 0.56 1.24; C5 4.06 2.46 1.32; C6 3.02 3.23 1.17; Al(s) 1.24 -0.98 -0.22; Co(s) 0.24 1.51 -0.12; Co(s) -1.23 -0.67 -0.04; Al(s) 2.64 1.62 -0.24; Co(s) 3.66 -0.83 -0.11; Co(s) 5.16 1.40 0.17; Al(s) 4.53 3.93 -0.13; Co(s) 1.92 3.94 -0.13"}}, "doubts": ["Some of these results are doubtful; see the notes after them."], "notes_on_the_results": {"doubts": ["C2* had the program's warning on its electronic state: unconfirmed nonmagnetic state."]}, "run_times": ["a search for a fragment's poses with the learned potential PET-MAD (70 atoms): 521 s on 16 vCPUs (Intel Xeon).", "a search for a step's saddles with the learned potential PET-MAD (70 atoms): 327 s on 16 vCPUs (AMD EPYC).", "rev-vdW-DF2 search for a saddle and its ends in our DFT code, with the learned potential PET-MAD choosing the steps, 2 runs (70 atoms): 196 to 323 s each on 16 vCPUs (AMD EPYC, Intel Xeon).", "rev-vdW-DF2 relaxation of a slab in our DFT code (64 atoms): 17 s on 16 vCPUs (AMD EPYC).", "rev-vdW-DF2 single point on a slab in our DFT code, with a search for lower electronic states, 3 runs (64 to 70 atoms): 11 to 520 s each on 16 vCPUs (AMD EPYC, Intel Xeon).", "r²SCAN+rVV10 single point on a slab in our DFT code, with a search for lower electronic states, 2 runs (64 to 70 atoms): 62 to 85 s each on 16 vCPUs (AMD EPYC).", "optB88-vdW single point on a slab in our DFT code, with a search for lower electronic states, 2 runs (64 to 70 atoms): 23 to 155 s each on 16 vCPUs (AMD EPYC, Intel Xeon).", "RPBE single point on a slab in our DFT code, with a search for lower electronic states, 2 runs (64 to 70 atoms): 15 to 37 s each on 16 vCPUs (AMD EPYC, Intel Xeon).", "searches for saddles and their ends with a learned potential, and not DFT (70 atoms): 22 s on one shared H100.", "rev-vdW-DF2 force constants of an adsorbate by finite differences in our DFT code (70 atoms): 647 s on 16 vCPUs (Intel Xeon)."]}